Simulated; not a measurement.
{"formula": "YPdSb", "space_group": "F-43m", "property": "point defect", "of": {"defect": "N on Sb's site"}, "method": {"name": "HSE06 supercell at one k-point, with the atoms held where r²SCAN left them after a search in PBEsol, and corrected for its size", "program": "VASP 6.6.1, with our DFT code for the band gap and the permittivities, our DFT code for the step to the valence-band top, and pydefect 0.10.1 for the correction", "known_error": "This sort of defect wasn't checked systematically, but donors' levels deeper than 0.1 eV were 0.3 eV from measured ones on average, and anion vacancies' 0.5 eV. Any check of this hybrid's levels against measurement, here or in the notes, used r²SCAN's step from the supercell's highest filled level to the valence-band top. None was repeated with the hybrid's own step, which is used here. That step is calculated in our DFT code, and is taken to be the same in VASP."}, "notes": ["An electron that might trap itself beside it wasn't sought. Only the nearest neighbours are listed, so longer bonds may be left out."], "caution": "The crystal's structure or ground state is in some doubt; see the notes after the results.", "structure": {"cell": {"a": 6.575}, "sites": [["Y", "4a", 0, 0, 0], ["Pd", "4c", 0.25, 0.25, 0.25], ["Sb", "4b", 0.5, 0.5, 0.5]], "relaxed_in": "r²SCAN", "starting_structure": "a calculated one from the Materials Project"}, "values": {"host_band_gap_eV": 0.43, "stable_charges": [0, -1], "transition_levels": [{"charges": "0/-1", "above_valence_band_eV": 0.08, "below_conduction_band_eV": 0.35}]}, "ground_state": {"method": "r²SCAN", "program": "our DFT code", "energy_above_hull_meV_per_atom": 0, "magnetic_order": "none"}, "notes_on_the_results": {"notes": ["Charges from +2 to −2 were calculated, in a supercell of 48 atoms whose images lie 11.4 Å apart. There, at one mean-value k-point, away from Γ, VASP relaxed 19 defect structures with PBEsol, and then, with r²SCAN, the best at each charge that the defect held. A relaxation stops, often at its first step in the second functional, once it is predicted to gain under 4 meV more in the first or 8 meV in the second, and that gain is counted. One that runs out of steps may have up to 50 meV left. The size correction (after Kumagai and Oba) uses a static permittivity of 18.0.", "VASP then ran HSE06 on three of the defect's structures and on the perfect cell, with the atoms held. Those are the states that were stable in r²SCAN or might become so, and the hybrid hasn't tested any other charge. The valence-band top is the perfect cell's highest level, moved by HSE06's own step from its k-point to the true top, and the gap of 0.4 eV is HSE06's by our DFT code. These values leave out spin–orbit coupling, which narrows the ground state's gap by 0.08 eV. The step from the perfect cell's highest filled level to the valence-band top is 0.70 eV, by two HSE06 runs in our DFT code on r²SCAN's structures: the perfect supercell at its one k-point, and the crystal's own cell on a k-mesh. Having only one k-point shifts that level, usually downwards through the exact exchange, and counting the step from it cancels that error.", "As the Fermi level rises through the gap, the defect's charge goes from 0 to −1. (0/−1) lies 0.08 eV above the valence-band top and 0.35 eV below the conduction-band bottom. No positive state was found to be stable in the gap.", "Counting from the valence-band top, the study from r²SCAN's energies, in the same gap, has (0/−1) at 0.11 eV.", "At a charge of 0, it has 3 Y at 2.27 Å and 1 Pd at 2.96 Å, where Sb had 4 Pd at 2.85 Å and 6 Y at 3.29 Å (of which 3 Y are now 4.18 Å away and 3 Pd are now 3.06 to 4.26 Å away), and lies 1.2 Å off the site. At a charge of −1, with one unpaired electron and 66% of the atoms' spin on four Y and one Pd, it has 3 Y at 2.24 Å and 1 Pd at 2.91 Å, where Sb had 4 Pd at 2.85 Å and 6 Y at 3.29 Å (of which 3 Y are now 4.16 to 4.26 Å away and 3 Pd are now 3.12 to 4.33 Å away), and lies 1.4 Å off the site.", "The remaining notes are on the crystal's structure and ground state.", "Without spin–orbit coupling, a narrow gap in r²SCAN of a compound of Sb, Te, Hg or Tl can be too wide as well as too narrow."]}, "run_times": {"this_property": ["Our DFT code, r²SCAN single point (3 atoms, 5×5×5 k-mesh): 2 s on 4 vCPUs (AMD EPYC 9R45).", "Our DFT code, HSE06 single point with band energies (3 atoms, 6×6×6 k-mesh, bands at 1 k-point): 12 s on 16 vCPUs (AMD EPYC).", "Our DFT code, r²SCAN single point with band energies (3 atoms, 7×7×7 k-mesh, bands at 4 k-points): 3 s on 4 vCPUs (AMD EPYC).", "Our DFT code, r²SCAN DFPT Γ-point phonons, permittivity and Born charges with their ground state (3 atoms, 7×7×7 k-mesh, further k-points of its own for the field's response): 26 s on 4 vCPUs (AMD EPYC).", "pydefect, finite-size charge corrections, 21 runs: 1 to 3 s each on 4 vCPUs, summing to 44 s.", "Our DFT code, HSE06 single point of the perfect supercell for the step to the valence-band top (48 atoms, 1 k-point): 38 s on 16 vCPUs (Intel Xeon).", "Our DFT code, HSE06 single point with band edges for the step to the valence-band top (3 atoms, 392 k-points): 23 s on 16 vCPUs (Intel Xeon).", "Its runs, timed or not, include those on the perfect crystal, and the semilocal search for the defect's structures."]}}